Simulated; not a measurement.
{"formula": "Cd3Tl2Sb3", "space_group": "C2/m", "property": "Bader charges", "method": {"name": "r²SCAN+rVV10, with Bader's analysis of the density", "program": "our DFT code", "known_error": "In our tests on over 100 crystals, our DFT code's and VASP's mean charges of an element differed by 0.01 e in the median, and by about 0.3 e at most, in perchlorates, where our DFT code's match a calculation with all the electrons."}, "notes": ["Sites are numbered by element in the order of the structure's list, and are given only where an element's atoms differ by 0.05 e or more.", "A Bader charge is not an oxidation state: in a salt it's usually smaller, and in an alloy it also counts how the atoms share the space.", "Our own script averages the atoms' charges, and gives any maximum of the density on a bond between two like atoms of a non-metal or metalloid to those atoms.", "The values leave out spin–orbit coupling.", "The remaining notes are on the crystal's structure and ground state.", "The ground state's band edges weren't searched for again with spin–orbit coupling, so its gap with that may be too wide. The ground state's two gaps alone don't show whether spin–orbit coupling has inverted the bands.", "With spin–orbit coupling a gap in r²SCAN+rVV10 is usually too narrow, unless the bands are inverted, so it needn't be nearer the real one than the gap without."], "caution": "The crystal's structure or ground state is in some doubt; see the notes after the results.", "values": {"mean_charges_e": {"Cd": 0.32, "Tl": 0.33, "Sb": -0.54}, "charges_of_unlike_sites_e": {"Sb1": -0.37, "Sb2": -0.63, "Sb3": -0.61}, "mean_basin_volumes_Å3": {"Cd": 23.4, "Tl": 29.9, "Sb": 34.5}}, "structure": {"cell": {"a": 17.326, "b": 4.898, "c": 11.945, "beta": 112.95}, "sites": [["Cd", "4i", 0.0542, 0, 0.2746], ["Cd", "4i", 0.366, 0, 0.3383], ["Cd", "4i", 0.3948, 0, 0.9283], ["Tl", "4i", 0.1791, 0, 0.891], ["Tl", "4i", 0.3111, 0, 0.6077], ["Sb", "4i", 0.0876, 0, 0.5299], ["Sb", "4i", 0.19, 0, 0.1862], ["Sb", "4i", 0.4661, 0, 0.186]], "relaxed_in": "r²SCAN+rVV10", "starting_structure": "a calculated one from the Materials Project"}, "ground_state": {"method": "r²SCAN+rVV10", "program": "our DFT code", "energy_above_hull_meV_per_atom": 0, "magnetic_order": "none"}, "notes_on_the_results": {"notes": ["The remaining notes are on the crystal's structure and ground state.", "In r²SCAN+rVV10, a gap as narrow as this crystal's is often half the real one, or less."]}, "run_times": {"this_property": ["Our DFT code, r²SCAN+rVV10 single point with Bader charges (16 atoms, 108 k-points): 22 s on 16 vCPUs (AMD EPYC)."]}}